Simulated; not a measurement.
{"material": "amorphous SiO₂/largely crystalline HfO₂ with an oxide layer of 75% Ga and 25% Y", "family": "dipole layers between amorphous silica and largely crystalline hafnia", "design": {"dopant": "Ga", "codopant": "Y", "share": 25}, "added_cations_1e14_per_cm2": {"Ga": 5.44, "Y": 1.81}, "method": "Learned potentials made this structure. NEP89 quenched the two films, and PET-MAD relaxed them, and then, with every mass set to 25 u, melted the middle of the stack at 5000 K, held it at 3200 K for 4.5 ps, cooled it to 1400 K in 9 ps and then to 100 K, and relaxed it. r²SCAN at 500 eV (PAW, Γ point, dipole correction) then relaxed it for up to 12 steps, towards 0.12 eV/Å. Atoms tagged 0 stayed where the potentials put them, and those tagged 2 moved as one body. The undoped stacks' and crystalline oxides' values were calculated beforehand in the DFT code, with the same PAW files. A threshold shift is the vacuum step of a blank, which is the same stack with a layer of HfO₂, less this stack's.", "check_against_measurements": "This method missed its check: for six elements, differences between mean shifts were 0.32 V off, where 0.25 was allowed and predicting no change gives 0.44. That supports a large change's direction, and not its size. The other quantities are unchecked. No measured shift was compared for Ga. Measured with Y alone, in other stacks: −0.14 V for 0.1 nm of its oxide, and −0.22 V for 0.7 nm (Zheng et al., IEEE Transactions on Electron Devices, 2022).", "limits": "There is no silicon channel, gate metal or fixed charge, and the layer was put at the interface by hand. The potentials have no explicit long-range electrostatics. PET-MAD's energies favour large dipoles more than r²SCAN's do, so it probably exaggerates differences between layers. The slab's free faces can set its gap. The melt's height is fixed by an assumed volume for each oxide, which the added thickness mostly repeats.", "note": "This is one small glass. Its step scatters from glass to glass by 0.6 to 1.2 V, depending on the layer, so only the mean of many is a prediction. A state's shares are as the DFT code divides it among the atoms, and another division would give other shares.", "zero_of_the_shifts": "The blank only adds HfO₂ to HfO₂, which should shift nothing, yet its vacuum step lies 0.26 ± 0.05 V from that of the stack with no layer, for an unknown cause. So the zero of these shifts is unsure by about that much, and those from the blank were mostly more negative than the measured ones. This layer's mean shift is negative from the blank and positive from the stack with no layer, so the calculation doesn't show which way it moves a threshold.", "threshold_shift_of_all_cells_V": {"mean": -0.03, "standard_error": 0.063, "cells": 128, "mean_from_the_stack_with_no_layer": 0.234}, "r2SCAN": {"vacuum_step_hafnia_less_silica_eV": -2.519, "slab_gap_eV": 3.954, "highest_filled_state_shares": {"O": 0.96, "Si": 0.03, "Hf": 0.0, "Ga": 0.01, "Y": 0.0}, "lowest_empty_state_shares": {"O": 0.4, "Si": 0.0, "Hf": 0.59, "Ga": 0.01, "Y": 0.0}, "threshold_shift_V": 1.168, "largest_force_left_eV_per_angstrom": 0.079, "dopants": {"Ga": {"effective_coordination_number": 4.31, "oxygen_bond_angstrom": 1.868, "share_of_its_oxygens_on_Si": 0.14, "share_of_its_oxygens_on_Hf": 0.9}, "Y": {"effective_coordination_number": 5.48, "oxygen_bond_angstrom": 2.292, "share_of_its_oxygens_on_Si": 0.17, "share_of_its_oxygens_on_Hf": 0.92}}, "Si_O_Si_bridges": 45, "oxygens_on_one_Si": 6, "O_O_bonds": 0}, "structure_from_the_learned_potentials": {"cell_angstrom": [10.5, 10.5, 29.0], "elements": "O O O O Si O O Si O Si O Si O O O O O Si Si O O Si Si Si O Si O O O Si O O O Si Si O O O Si O Si O O Si O Si O O Si O O O O O Si O O O O O O Si O Si Si O O O Si O O Si O O Hf O O O O O Hf O Hf Hf O O O Hf Hf O Hf Hf O O Hf Hf O O O O O O O O O Hf O O Hf Hf O O O O O O O Hf O O O Hf Hf Hf O Hf Hf O O O Hf O O O Hf O O O Hf O Hf O Hf O Ga Ga O O O Y O Ga Ga Ga Ga O O O O O O Y O O", "tags": "11101010110011101010101001111111010100000111000000000001100111001111000111221212221211212222211111112212122121221211212111211122221221122111212211111111111111111111", "positions_angstrom": [[2.519, 5.104, 11.636], [7.731, 8.384, 9.726], [9.622, 2.601, 12.087], [5.884, 2.443, 5.669], [0.362, 1.667, 11.552], [0.564, 1.267, 5.584], [6.955, 1.64, 12.179], [8.22, 1.629, 8.47], [8.619, 5.979, 9.609], [2.925, 5.893, 10.334], [4.979, 0.571, 7.435], [3.121, 4.092, 7.852], [6.443, 9.503, 11.768], [1.648, 6.698, 9.71], [8.936, 8.653, 11.992], [8.508, 2.124, 5.43], [10.393, 0.194, 11.921], [9.2, 8.319, 6.047], [1.5, 8.227, 9.187], [8.0, 7.351, 5.441], [5.696, 0.902, 10.018], [5.835, 0.018, 8.688], [7.508, 8.356, 11.333], [1.862, 1.843, 8.947], [3.276, 1.653, 5.801], [4.212, 8.016, 9.157], [8.351, 1.991, 10.0], [3.376, 4.819, 9.236], [9.543, 5.718, 11.999], [9.755, 5.744, 13.586], [7.566, 4.133, 11.346], [0.961, 8.434, 12.69], [7.012, 6.582, 7.718], [8.177, 5.625, 11.14], [3.934, 6.487, 6.339], [2.929, 8.969, 9.453], [9.583, 1.3, 7.666], [5.411, 6.386, 5.645], [4.66, 1.943, 6.619], [0.157, 7.94, 5.397], [6.974, 6.236, 6.116], [0.328, 8.902, 10.07], [3.116, 1.881, 10.026], [8.101, 2.604, 11.467], [1.915, 0.639, 7.855], [9.534, 1.0, 6.063], [1.792, 3.168, 7.984], [2.84, 7.321, 5.48], [8.152, 7.243, 8.678], [7.395, 0.229, 8.281], [2.162, 9.77, 5.594], [4.149, 7.168, 7.781], [7.429, 4.682, 5.798], [3.195, 5.057, 6.564], [1.643, 8.293, 5.977], [4.341, 0.63, 12.116], [4.198, 6.951, 10.393], [9.048, 9.944, 5.796], [7.467, 2.858, 7.711], [7.137, 6.79, 11.671], [4.157, 3.086, 12.408], [5.883, 0.521, 11.577], [4.41, 3.12, 7.708], [1.981, 0.748, 6.21], [3.347, 1.893, 11.656], [0.583, 1.814, 9.944], [5.454, 8.999, 8.987], [1.817, 1.907, 12.271], [7.337, 3.072, 6.103], [9.196, 7.953, 7.65], [1.437, 8.235, 7.574], [10.449, 9.115, 11.658], [5.551, 3.535, 17.771], [0.624, 8.692, 20.003], [2.266, 0.559, 23.175], [0.513, 6.958, 23.599], [7.291, 5.828, 19.13], [2.269, 9.806, 21.59], [2.487, 0.846, 17.556], [5.767, 9.813, 21.587], [9.265, 0.56, 23.173], [5.766, 7.286, 21.788], [9.4, 10.351, 19.504], [5.766, 0.563, 23.171], [2.015, 6.458, 18.809], [7.513, 0.646, 19.43], [5.766, 2.036, 21.781], [5.514, 10.266, 15.903], [7.517, 8.4, 22.071], [7.517, 4.518, 23.544], [5.766, 5.812, 23.176], [0.518, 3.145, 22.073], [4.017, 4.517, 23.547], [0.548, 3.828, 19.782], [1.135, 7.72, 14.538], [8.987, 9.537, 16.341], [7.425, 0.247, 15.856], [9.328, 0.664, 17.528], [0.317, 9.646, 15.518], [2.905, 3.754, 17.617], [0.516, 4.515, 23.544], [9.267, 7.281, 21.778], [5.721, 3.955, 15.116], [7.519, 6.96, 23.598], [7.348, 8.601, 19.865], [7.517, 3.15, 22.07], [2.266, 7.278, 21.784], [2.11, 8.863, 17.934], [4.015, 8.398, 22.074], [9.155, 4.53, 19.383], [7.516, 9.768, 23.546], [0.515, 9.765, 23.541], [9.662, 6.352, 18.701], [2.266, 2.029, 21.783], [3.983, 0.674, 19.734], [4.048, 8.587, 19.943], [4.014, 6.958, 23.603], [5.856, 4.558, 19.509], [9.267, 2.031, 21.783], [4.376, 5.802, 19.013], [3.989, 3.334, 19.94], [2.362, 4.624, 19.399], [4.016, 3.149, 22.072], [3.778, 7.556, 18.228], [5.626, 8.788, 14.634], [2.138, 10.184, 19.562], [2.266, 5.809, 23.176], [5.766, 4.564, 21.589], [4.016, 1.708, 23.599], [4.018, 9.767, 23.548], [3.977, 2.043, 18.227], [7.515, 1.71, 23.596], [9.264, 9.809, 21.588], [9.563, 7.211, 14.355], [5.76, 10.033, 19.407], [9.267, 4.558, 21.586], [0.516, 1.707, 23.602], [4.304, 6.629, 16.394], [4.363, 4.629, 16.33], [5.183, 8.993, 17.647], [9.266, 5.811, 23.17], [8.84, 3.892, 17.552], [0.517, 8.395, 22.07], [2.268, 4.557, 21.591], [4.227, 7.75, 14.837], [2.566, 5.111, 13.4], [3.023, 6.851, 13.888], [0.566, 7.042, 16.48], [0.583, 0.845, 19.733], [7.611, 2.021, 17.555], [7.922, 7.716, 16.749], [8.038, 7.461, 18.604], [1.891, 10.049, 16.415], [4.626, 2.834, 14.144], [0.587, 7.576, 18.315], [7.522, 3.332, 19.919], [8.938, 4.724, 14.488], [5.599, 0.946, 17.762], [0.865, 5.643, 13.918], [3.173, 4.055, 14.774], [9.548, 8.835, 18.178], [9.151, 5.872, 16.279], [4.553, 1.323, 15.181], [2.839, 8.974, 15.305]]}, "structure_after_r2SCAN": {"cell_angstrom": [10.5, 10.5, 29.0], "elements": "O O O O Si O O Si O Si O Si O O O O O Si Si O O Si Si Si O Si O O O Si O O O Si Si O O O Si O Si O O Si O Si O O Si O O O O O Si O O O O O O Si O Si Si O O O Si O O Si O O Hf O O O O O Hf O Hf Hf O O O Hf Hf O Hf Hf O O Hf Hf O O O O O O O O O Hf O O Hf Hf O O O O O O O Hf O O O Hf Hf Hf O Hf Hf O O O Hf O O O Hf O O O Hf O Hf O Hf O Ga Ga O O O Y O Ga Ga Ga Ga O O O O O O Y O O", "tags": "11101010110011101010101001111111010100000111000000000001100111001111000111221212221211212222211111112212122121221211212111211122221221122111212211111111111111111111", "positions_angstrom": [[2.591, 5.167, 11.672], [7.741, 8.389, 9.727], [9.653, 2.604, 12.104], [5.884, 2.443, 5.669], [0.416, 1.699, 11.573], [0.564, 1.267, 5.584], [6.988, 1.658, 12.179], [8.22, 1.629, 8.47], [8.64, 5.995, 9.624], [2.958, 5.914, 10.332], [4.979, 0.571, 7.435], [3.121, 4.092, 7.852], [6.489, 9.524, 11.779], [1.674, 6.729, 9.733], [8.998, 8.703, 11.963], [8.508, 2.124, 5.43], [10.499, 0.218, 11.969], [9.2, 8.319, 6.047], [1.528, 8.248, 9.18], [8.0, 7.351, 5.441], [5.708, 0.903, 10.023], [5.835, 0.018, 8.688], [7.56, 8.384, 11.332], [1.862, 1.843, 8.947], [3.276, 1.653, 5.801], [4.233, 8.02, 9.145], [8.374, 2.0, 10.002], [3.357, 4.812, 9.246], [9.6, 5.784, 12.024], [9.847, 5.881, 13.603], [7.631, 4.16, 11.37], [1.061, 8.458, 12.641], [7.012, 6.582, 7.718], [8.231, 5.656, 11.165], [3.934, 6.487, 6.339], [2.958, 8.981, 9.446], [9.583, 1.3, 7.666], [5.411, 6.386, 5.645], [4.66, 1.943, 6.619], [0.157, 7.94, 5.397], [6.974, 6.236, 6.116], [0.362, 8.95, 10.05], [3.131, 1.87, 10.016], [8.14, 2.62, 11.464], [1.915, 0.639, 7.855], [9.534, 1.0, 6.063], [1.792, 3.168, 7.984], [2.84, 7.321, 5.48], [8.152, 7.243, 8.678], [7.395, 0.229, 8.281], [2.162, 9.77, 5.594], [4.149, 7.168, 7.781], [7.429, 4.682, 5.798], [3.195, 5.057, 6.564], [1.643, 8.293, 5.977], [4.368, 0.642, 12.124], [4.24, 6.956, 10.378], [9.048, 9.944, 5.796], [7.467, 2.858, 7.711], [7.202, 6.825, 11.708], [4.243, 3.112, 12.349], [5.913, 0.535, 11.578], [4.41, 3.12, 7.708], [1.981, 0.748, 6.21], [3.392, 1.917, 11.638], [0.601, 1.828, 9.964], [5.476, 8.996, 8.981], [1.872, 1.98, 12.278], [7.337, 3.072, 6.103], [9.196, 7.953, 7.65], [1.437, 8.235, 7.574], [10.518, 9.151, 11.639], [5.765, 3.771, 17.722], [0.896, 8.889, 20.0], [2.539, 0.783, 23.179], [0.786, 7.181, 23.604], [7.528, 6.024, 19.071], [2.542, 10.029, 21.595], [2.764, 1.006, 17.53], [6.04, 10.037, 21.592], [9.538, 0.784, 23.177], [6.039, 7.51, 21.792], [9.673, 10.534, 19.499], [6.039, 0.786, 23.176], [2.262, 6.641, 18.788], [7.78, 0.849, 19.431], [6.039, 2.26, 21.786], [5.77, 10.433, 15.922], [7.79, 8.623, 22.075], [7.79, 4.741, 23.548], [6.039, 6.036, 23.18], [0.79, 3.369, 22.077], [4.29, 4.74, 23.552], [0.819, 4.042, 19.811], [1.295, 7.858, 14.519], [9.233, 9.716, 16.337], [7.666, 0.415, 15.859], [9.58, 0.84, 17.528], [0.544, 9.816, 15.501], [3.138, 3.95, 17.636], [0.789, 4.739, 23.549], [9.54, 7.505, 21.783], [5.845, 4.112, 14.992], [7.792, 7.183, 23.602], [7.633, 8.814, 19.879], [7.79, 3.373, 22.075], [2.539, 7.502, 21.789], [2.376, 9.034, 17.917], [4.288, 8.621, 22.079], [9.429, 4.73, 19.394], [7.789, 9.991, 23.55], [0.788, 9.989, 23.546], [9.915, 6.559, 18.753], [2.539, 2.252, 21.788], [4.244, 0.89, 19.734], [4.289, 8.816, 19.955], [4.287, 7.182, 23.607], [6.104, 4.753, 19.489], [9.54, 2.255, 21.788], [4.601, 6.041, 19.193], [4.267, 3.524, 19.942], [2.643, 4.831, 19.413], [4.288, 3.372, 22.077], [4.042, 7.727, 18.264], [5.803, 8.922, 14.701], [2.416, 10.368, 19.552], [2.539, 6.032, 23.181], [6.038, 4.788, 21.594], [4.288, 1.932, 23.603], [4.29, 9.99, 23.552], [4.228, 2.236, 18.21], [7.788, 1.934, 23.601], [9.537, 10.033, 21.592], [9.712, 7.36, 14.366], [6.02, 10.253, 19.414], [9.54, 4.782, 21.591], [0.789, 1.93, 23.607], [4.527, 6.773, 16.434], [4.53, 4.774, 16.235], [5.442, 9.186, 17.68], [9.539, 6.035, 23.175], [9.14, 4.067, 17.575], [0.79, 8.618, 22.074], [2.541, 4.781, 21.596], [4.385, 7.896, 14.855], [2.641, 5.202, 13.427], [3.166, 6.912, 13.987], [0.77, 7.212, 16.484], [0.859, 1.028, 19.722], [7.893, 2.206, 17.553], [8.171, 7.923, 16.764], [8.294, 7.665, 18.612], [2.133, 10.213, 16.388], [4.75, 2.931, 14.077], [0.842, 7.763, 18.307], [7.78, 3.552, 19.924], [9.019, 4.899, 14.54], [5.863, 1.157, 17.765], [0.956, 5.752, 13.948], [3.279, 4.117, 14.765], [9.819, 9.024, 18.18], [9.365, 6.033, 16.301], [4.768, 1.462, 15.186], [2.999, 9.11, 15.244]]}, "run_times": ["melt and quench of 2 cells with the learned potential PET-MAD, 64 runs (164 atoms): 2,656 to 9,174 s each on 4 vCPUs (AMD EPYC, Intel Xeon).", "r²SCAN relaxation, 128 runs (164 atoms): 116 to 869 s each on 16 vCPUs (AMD EPYC, Intel Xeon).", "HSE06 single point, 4 runs (164 atoms): 796 to 1,583 s each on 16 vCPUs (Intel Xeon)."]}